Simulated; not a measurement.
{"material": "Cmcm TiSi₂(021) on Pnma HfSi(110)", "family": "joints between two conductors", "design": {"substrate": "HfSi", "film": "TiSi2 Cmcm", "fit": 1}, "method": "One abrupt interface between two stoichiometric slabs in vacuum, at 0 K, with the film strained to the substrate. Indices are on the axes of each space group's standard setting. Each crystal was relaxed beforehand in r²SCAN+rVV10 in VASP. The learned potential PET-MAD ranked its faces and endings, and with D3 chose the arrangement, and but for magnetic metals and some other magnets set the film's thinning and inner displacements and each slab's far face, which DFT holds as they are. r²SCAN+rVV10 in our DFT code (PAW, 480 eV, dipole correction) relaxed up to 6 Å on each side of the interface, and the same atoms of each slab alone, for up to three pairs of endings. The values are those of the pair with the highest work of separation less the cost of its two cuts, which is the potential's less what the bare slabs gain in DFT.", "check_against_measurements": {"summary": "The works were compared with published values for 30 pairs. The 6 pairs of solid elements, whose values rest on estimated surface energies, were 0.27 J/m² off (root mean square), but the 24 of a metal on a carbide, nitride or boride, mostly measured as liquid drops and then raised by 28% (the median by which the solid metals' calculated surface energies exceed their liquids' measured surface tensions), were 1.3 J/m² too high on average, and their differences hardly beat predicting none (1.15 against 1.26 J/m²). The work functions of 41 faces, nearly all of elements, were 0.31 eV off, and 0.11 eV too low on average. Works between other compounds, and the distance, are unchecked. About a fifth of the library was added after this comparison: most of its magnets, ordered alloys and semimetals, every crystal of over 24 atoms, and those with Pr, Nd or a noble gas.", "properties": {"work of separation": {"bar": "missed, with an error in a change of 1.18 J/m², against a bar of 0.45 and 1.44 for predicting no change", "least_change_taken_as_resolved": "1.45 J/m²"}, "contact potential": {"bar": "missed, with an error in a change of 0.41 eV, against a bar of 0.30 and 0.82 for predicting no change", "least_change_taken_as_resolved": "0.45 eV"}}}, "warnings": ["Nothing tests how far the two crystals would react in time, or whether this interface could be grown. Other faces, endings or oxygen contents can give very different values."], "caution": "Some of these results are doubtful; see the notes after them.", "substrate": {"formula": "HfSi", "space_group": "Pnma", "lattice_lengths_A": [6.853, 3.761, 5.218], "face": "(110)", "cells_in_the_ending": 1, "outer_planes_before_relaxing": "Si, Hf at 0.4 Å, Hf at 0.9 Å, Si₂ at 1.5 Å (the cut goes through a plane of Si₂, and leaves it partly filled, with Si)", "on_the_relaxed_bare_face": "each element's outermost atom lies at a depth of 0.0 Å for Si and 0.6 Å for Hf", "bare_work_function_eV": 4.1}, "film": {"formula": "TiSi2", "space_group": "Cmcm", "lattice_lengths_A": [3.522, 13.501, 3.563], "face": "(021)", "cells_in_the_ending": 1, "outer_planes_before_relaxing": "Si, Si at 0.4 Å, Ti₂ at 1.2 Å, Si at 1.9 Å", "on_the_relaxed_bare_face": "each element's outermost atom lies at a depth of 0.0 Å for Si and 1.1 Å for Ti", "note": "The lattice lengths are the unstrained crystal's, and the bare levels the strained film's.", "bare_work_function_eV": 4.94}, "fit": "3 cells of TiSi₂(021) on 2 of HfSi(110), with [31-2] along [1-11], in 81.6 Å² and 128 atoms; the film is strained by +2.4% and −1.2% in the plane and +0.3% along its normal", "values": {"work_of_separation_J_per_m2": 2.7, "shortest_distance_across_A": 2.3, "contact_potential_eV": 0.84}, "standard_errors": {}, "definitions": {"work_of_separation_J_per_m2": "The energy to part the interface into two relaxed slabs, with the film still strained.", "shortest_distance_across_A": "The shortest distance between an atom of the substrate and one of the film.", "contact_potential_eV": "The film's work function less the substrate's, on the bare faces that join."}, "search": ["the learned potential PET-MAD, with D3's dispersion, relaxed 32 placings of 2 pairs of endings, and has a work of separation of 3.24 J/m² for this one", "HfSi ends, before relaxing and in one cell of its face, in Si, Hf at 0.4 Å, Hf at 0.9 Å, Si₂ at 1.5 Å (the cut goes through a plane of Si₂, and leaves it partly filled, with Si)", "TiSi₂ ends, before relaxing and in one cell of its face, in Si, Si at 0.4 Å, Ti₂ at 1.2 Å, Si at 1.9 Å"], "other_endings": ["in the same DFT with HfSi ending in Hf, Si₂ at 0.6 Å, Hf at 1.2 Å, Hf at 1.6 Å, which ranks 0.10 J/m² behind: contact potential +1.14 eV and work of separation 2.56 J/m², with a bare work function of 3.80 eV for HfSi and Si–Si nearest across (its joined cell's furthest atom, of Si, moved 0.54 Å)"], "bonding": "shortest distance across 2.30 Å (Si–Si, the film's atom first); contacts within 1.17 times their covalent radii and 0.7 Å of both atoms' shortest: Si–Si 3.7 per nm² at 2.30–2.43 Å, Ti–Si 3.7 per nm² at 2.53–2.69 Å, Si–Hf 14.7 per nm² at 2.63–3.18 Å, Ti–Hf 3.7 per nm² at 2.90–3.15 Å", "structure": {"cell_A": [[5.218, 7.817, 0.0], [-5.218, 7.817, 0.0], [0.0, 0.0, 38.4]], "symbols": "Si Hf Hf Si Si Hf Hf Si Si Hf Hf Si Si Hf Hf Si Si Hf Hf Si Si Hf Hf Si Si Hf Hf Si Si Hf Hf Si Si Hf Hf Si Si Hf Hf Si Si Hf Hf Si Si Hf Hf Si Si Hf Hf Si Si Hf Hf Si Si Si Ti Ti Si Si Si Si Ti Ti Si Si Si Si Ti Ti Si Si Si Si Ti Ti Si Si Si Si Ti Ti Si Si Si Si Ti Ti Si Si Si Si Ti Ti Si Si Si Si Ti Ti Si Si Si Si Ti Ti Si Si Si Si Ti Ti Si Si Si Si Ti Ti Si Si Si Si Ti Ti Si Si", "substrate_atoms": 56, "positions_from_the_learned_potential_A": [[0.66, 5.69, 7.29], [3.25, 4.98, 7.93], [1.99, 7.87, 8.42], [4.56, 7.2, 8.54], [-3.27, 10.5, 8.84], [-0.63, 9.69, 9.5], [0.63, 4.86, 9.92], [-1.9, 11.86, 10.37], [0.68, 7.44, 10.66], [3.25, 6.63, 11.06], [-3.25, 9.65, 11.54], [-0.72, 8.83, 12.02], [1.89, 4.42, 12.28], [-0.65, 11.42, 12.71], [0.65, 6.62, 13.18], [3.33, 5.81, 13.61], [0.71, 1.37, 13.97], [-1.96, 8.4, 14.34], [1.97, 3.58, 14.86], [-0.69, 10.58, 15.28], [1.92, 6.21, 15.5], [-0.63, 13.17, 15.93], [-4.56, 8.33, 16.68], [3.28, 7.55, 16.99], [0.67, 3.12, 17.3], [-2.02, 10.08, 17.58], [1.97, 5.39, 17.99], [-0.59, 13.75, 18.54], [0.66, 13.5, 7.29], [-1.96, 4.98, 7.93], [-3.23, 7.87, 8.42], [-0.65, 7.2, 8.54], [1.95, 10.5, 8.84], [-0.63, 1.88, 9.5], [0.63, 12.68, 9.92], [-1.9, 4.04, 10.37], [-4.54, 7.44, 10.66], [-1.97, 6.63, 11.06], [1.96, 9.65, 11.54], [4.5, 8.83, 12.02], [1.89, 12.24, 12.28], [-0.65, 3.6, 12.71], [0.64, 14.44, 13.18], [-1.91, 5.82, 13.57], [0.73, 9.2, 13.93], [3.27, 8.38, 14.38], [1.96, 11.41, 14.88], [-0.71, 2.74, 15.33], [-3.31, 6.23, 15.46], [-0.61, 5.37, 15.8], [0.7, 8.39, 16.51], [-1.84, 7.51, 16.9], [0.58, 10.97, 17.34], [3.2, 10.18, 17.75], [-3.23, 5.38, 17.92], [-0.67, 4.88, 18.31], [2.95, 5.01, 31.11], [-2.27, 9.21, 30.77], [-0.53, 14.49, 30.05], [-0.53, 11.14, 29.85], [-0.53, 8.51, 29.24], [2.95, 5.2, 28.81], [-2.27, 10.77, 28.0], [4.69, 7.62, 27.6], [-0.53, 12.83, 26.93], [-0.53, 9.42, 26.67], [2.95, 6.81, 26.05], [-2.27, 11.42, 25.68], [-2.27, 9.16, 24.84], [-0.54, 13.8, 24.48], [-0.54, 11.17, 23.85], [-0.53, 7.76, 23.55], [2.97, 5.15, 22.94], [-2.24, 9.78, 22.52], [4.7, 7.65, 21.69], [-0.51, 12.1, 21.34], [-0.54, 9.49, 20.58], [3.04, 6.19, 20.58], [-2.25, 11.42, 19.83], [-2.43, 7.78, 19.23], [1.21, 12.83, 31.11], [1.21, 9.21, 30.77], [-2.27, 6.67, 30.05], [2.95, 11.14, 29.85], [2.95, 8.51, 29.24], [1.21, 13.02, 28.81], [1.21, 10.77, 28.0], [-2.27, 7.62, 27.6], [-2.27, 5.01, 26.93], [2.95, 9.42, 26.67], [-4.01, 6.81, 26.05], [1.21, 11.42, 25.68], [1.21, 9.16, 24.84], [-2.26, 5.97, 24.48], [2.93, 11.16, 23.86], [2.93, 7.77, 23.56], [1.2, 12.98, 22.96], [1.15, 9.78, 22.54], [-2.26, 7.58, 21.64], [-2.31, 4.33, 21.4], [2.92, 9.5, 20.81], [-4.08, 6.15, 20.56], [1.31, 11.31, 19.75], [1.52, 7.87, 19.16], [-0.53, 5.01, 31.11], [-0.53, 1.39, 30.77], [1.21, 6.67, 30.05], [1.21, 3.32, 29.85], [-4.01, 8.51, 29.24], [-0.53, 5.2, 28.81], [-0.53, 2.95, 28.0], [1.21, 7.62, 27.6], [1.21, 5.01, 26.93], [-4.01, 9.42, 26.67], [-0.53, 6.81, 26.05], [-0.53, 3.6, 25.68], [-0.53, 1.35, 24.84], [1.21, 5.97, 24.47], [1.23, 3.35, 23.84], [-3.99, 7.77, 23.57], [-0.53, 5.15, 22.92], [-0.51, 2.02, 22.56], [1.18, 7.61, 21.59], [1.24, 4.31, 21.34], [-3.96, 9.48, 20.71], [-0.54, 6.09, 20.5], [-0.59, 3.37, 20.03], [4.55, 8.2, 19.31]], "relaxed_positions_A": [[0.66, 5.69, 7.29], [3.25, 4.98, 7.93], [1.99, 7.87, 8.42], [4.56, 7.2, 8.54], [-3.27, 10.5, 8.84], [-0.63, 9.69, 9.5], [0.63, 4.86, 9.92], [-1.9, 11.86, 10.37], [0.68, 7.44, 10.66], [3.25, 6.63, 11.06], [-3.25, 9.65, 11.54], [-0.72, 8.83, 12.02], [1.89, 4.42, 12.28], [-0.65, 11.42, 12.71], [0.66, 6.64, 13.2], [3.34, 5.82, 13.62], [0.72, 1.39, 13.98], [-1.94, 8.42, 14.36], [1.96, 3.61, 14.86], [-0.7, 10.61, 15.3], [1.91, 6.22, 15.53], [-0.63, 13.2, 15.96], [-4.54, 8.37, 16.69], [3.3, 7.59, 16.97], [0.69, 3.15, 17.32], [-1.98, 10.13, 17.61], [1.98, 5.41, 18.04], [-0.59, 13.78, 18.57], [0.66, 13.5, 7.29], [-1.96, 4.98, 7.93], [-3.23, 7.87, 8.42], [-0.65, 7.2, 8.54], [1.95, 10.5, 8.84], [-0.63, 1.88, 9.5], [0.63, 12.68, 9.92], [-1.9, 4.04, 10.37], [-4.54, 7.44, 10.66], [-1.97, 6.63, 11.06], [1.96, 9.65, 11.54], [4.5, 8.83, 12.02], [1.89, 12.24, 12.28], [-0.65, 3.6, 12.71], [0.65, 14.45, 13.2], [-1.9, 5.83, 13.58], [0.75, 9.22, 13.94], [3.28, 8.4, 14.39], [1.97, 11.44, 14.87], [-0.72, 2.77, 15.36], [-3.3, 6.26, 15.48], [-0.63, 5.39, 15.84], [0.71, 8.42, 16.53], [-1.83, 7.55, 16.94], [0.61, 11.0, 17.33], [3.22, 10.2, 17.8], [-3.22, 5.42, 17.94], [-0.67, 4.87, 18.36], [2.97, 5.06, 31.24], [-2.24, 9.25, 30.9], [-0.51, 14.53, 30.17], [-0.51, 11.18, 29.98], [-0.5, 8.56, 29.36], [2.97, 5.24, 28.94], [-2.25, 10.82, 28.13], [4.71, 7.66, 27.73], [-0.51, 12.88, 27.05], [-0.51, 9.47, 26.8], [2.97, 6.86, 26.18], [-2.25, 11.47, 25.81], [-2.24, 9.21, 24.96], [-0.51, 13.84, 24.58], [-0.51, 11.2, 23.95], [-0.5, 7.81, 23.64], [2.99, 5.18, 23.03], [-2.2, 9.77, 22.62], [4.72, 7.67, 21.78], [-0.49, 12.11, 21.4], [-0.51, 9.48, 20.59], [3.06, 6.2, 20.65], [-2.23, 11.44, 19.88], [-2.39, 7.81, 19.29], [1.23, 12.87, 31.24], [1.23, 9.25, 30.9], [-2.25, 6.72, 30.17], [2.97, 11.18, 29.98], [2.97, 8.56, 29.36], [1.23, 13.06, 28.94], [1.23, 10.82, 28.13], [-2.24, 7.66, 27.73], [-2.25, 5.06, 27.05], [2.97, 9.47, 26.8], [-3.98, 6.86, 26.18], [1.23, 11.47, 25.81], [1.23, 9.21, 24.96], [-2.24, 6.01, 24.58], [2.96, 11.2, 23.96], [2.96, 7.83, 23.65], [1.22, 13.01, 23.03], [1.17, 9.78, 22.64], [-2.22, 7.59, 21.71], [-2.27, 4.34, 21.46], [2.93, 9.52, 20.87], [-4.07, 6.17, 20.61], [1.32, 11.35, 19.81], [1.56, 7.89, 19.22], [-0.51, 5.06, 31.24], [-0.5, 1.44, 30.9], [1.23, 6.72, 30.17], [1.23, 3.36, 29.98], [-3.98, 8.56, 29.36], [-0.51, 5.24, 28.94], [-0.51, 3.0, 28.13], [1.24, 7.66, 27.73], [1.23, 5.06, 27.05], [-3.98, 9.47, 26.8], [-0.51, 6.86, 26.18], [-0.51, 3.65, 25.81], [-0.51, 1.39, 24.96], [1.24, 6.0, 24.57], [1.25, 3.37, 23.95], [-3.97, 7.82, 23.66], [-0.5, 5.18, 23.02], [-0.49, 2.02, 22.66], [1.21, 7.64, 21.66], [1.28, 4.31, 21.4], [-3.93, 9.48, 20.81], [-0.47, 6.09, 20.57], [-0.54, 3.36, 20.09], [4.62, 8.24, 19.38]], "largest_force_eV_per_A": 0.024}, "notes_on_the_results": {"warnings": ["The joined cell has rearranged, moving an atom of Si in HfSi by 1.4 Å, and another search could end elsewhere."]}, "run_times": ["structure search with the learned potential PET-MAD and D3 (128 atoms): 202 s on 16 vCPUs (Intel Xeon).", "r²SCAN+rVV10 relaxation of a slab in our DFT code, 5 runs (56 to 128 atoms): 56 to 194 s each on 16 vCPUs (AMD EPYC).", "r²SCAN+rVV10 single point of a slab in our DFT code, 5 runs (56 to 128 atoms): 26 to 259 s each on 16 vCPUs (AMD EPYC)."]}